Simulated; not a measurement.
{"formula": "Co2Rh2Ir3", "space_group": "C2/m", "property": "altermagnetism and spin splitting", "method": {"name": "r²SCAN", "program": "dft", "known_error": "Its classing of a given order agreed with a second analysis for all 137 antiferromagnets in our tests, so it is as sure as the calculated order and structure."}, "notes": ["The values leave out spin–orbit coupling.", "The remaining notes are on the crystal's structure and ground state.", "r²SCAN puts the magnetic metals Cr, Fe and Co too low in energy beside many of their compounds, so one that has been made can seem unstable, most of all where that element is among its competing phases.", "r²SCAN can give a metal moments that are too large, or that the real one lacks, and can choose the wrong order."], "values": {"is_altermagnet": false, "largest_spin_moment_within_a_sphere_μB": 1.93}, "structure": {"cell": {"a": 8.801, "b": 2.677, "c": 7.892, "beta": 95.69}, "sites": [["Co", "4i", 0.4309, 0, 0.716], ["Rh", "4i", 0.2855, 0, 0.1456], ["Ir", "2a", 0, 0, 0], ["Ir", "4i", 0.1411, 0, 0.5665]], "relaxed_in": "r²SCAN", "starting_structure": "a calculated one from the Alexandria database"}, "ground_state": {"method": "r²SCAN", "program": "dft", "energy_above_hull_meV_per_atom": 49, "magnetic_order": "antiferromagnetic"}, "notes_on_the_results": {"notes": ["In the calculated order, spins are parallel out to 3.73 Å, and opposed in all of the Co–Co pairs at 4.53 Å and in none at 4.60 Å. The real crystal's pattern can be another.", "It isn't an altermagnet, since a translation takes one spin's atoms to the other's, which makes the two spins' bands the same at every k-point. None of the orders that were searched is one."]}}